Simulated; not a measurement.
{"formula": "Pu2HCl8", "space_group": "P-1", "property": "magnetic ground state among collinear orders", "method": {"name": "r²SCAN+rVV10", "program": "dft", "known_error": "On compounds of Ce, Yb and the actinides in our tests, it told rightly whether a magnet has a net moment or is an antiferromagnet in 29 of 41, and gave moments to 30 of 43 that have no magnetic order."}, "notes": ["The moments are spins alone, and a site's is that within a sphere whose radius is about 0.4 of its atom's shortest bond.", "A label such as Cl2 counts that element's sites, in the structure's order.", "The values with spin–orbit coupling rest on a further run, with no atom moved and the spins started along c. All the others leave it out. A small change in an actinide's spin doesn't show that the coupling matters little.", "A partly filled 5f shell has several states in r²SCAN, and a calculation can end in one that is up to 0.1 eV per atom above the lowest, with another gap and another ranking of the magnetic orders. An order of the 5f electrons can distort a crystal far more here than it really does: in our tests it strained a cubic one by 3.5%.", "The moments on plutonium are the spins alone, without the orbital moment, which opposes the spin and is usually as large or larger. The real moments on plutonium, and their order, may be quite different, or they may vanish.", "r²SCAN puts the filled 5f levels of plutonium too high and the empty ones too low, so the real gap may be much wider than r²SCAN's, as it was by 1.5 to 2 eV in our tests of three dioxides."], "caution": "Some of these results are doubtful; see the notes after them.", "values": {"magnetic_order": "ferromagnetic", "kind_of_order_is_decided_in_this_method": false, "net_moment_μB_per_formula_unit": 9.0, "magnetisation_T": 0.38, "site_moments_μB": {"Pu": 4.31, "Cl2": -0.03, "Cl3": -0.03}, "with_spin_orbit": {"sizes_of_spin_moments_μB": {"Pu": 4.13}, "net_spin_moment_μB_per_formula_unit": 8.69}, "without_it_on_the_same_k_points": {"sizes_of_spin_moments_μB": {"Pu": 4.31}, "net_spin_moment_μB_per_formula_unit": 9.0}, "list_of_orders": [{"order": "parallel spins", "energy_meV_per_magnetic_atom": 0}, {"order": "spins opposed in none of the Pu–Pu pairs at 4.30 Å, none at 4.34 Å, none at 4.38 Å and all at 6.06 Å", "energy_meV_per_magnetic_atom": 0.4}, {"order": "spins opposed in none of the Pu–Pu pairs at 4.30 Å, all at 4.34 Å, none at 4.38 Å and all at 6.06 Å", "energy_meV_per_magnetic_atom": 2.1}, {"order": "spins opposed in all of the Pu–Pu pairs at 4.30 Å, none at 4.34 Å, none at 4.38 Å and all at 6.06 Å", "energy_meV_per_magnetic_atom": 15.8}]}, "structure": {"cell": {"a": 6.679, "b": 6.695, "c": 6.934, "alpha": 74.41, "beta": 84.07, "gamma": 66.81}, "sites": [["Pu", "2i", 0.4418, 0.7197, 0.6969], ["H", "1a", 0, 0, 0], ["Cl", "2i", 0.1802, 0.0556, 0.8632], ["Cl", "2i", 0.2402, 0.5467, 0.498], ["Cl", "2i", 0.2562, 0.5015, 0.0011], ["Cl", "2i", 0.2809, 0.0532, 0.3613]], "relaxed_in": "r²SCAN+rVV10", "starting_structure": "a calculated one from the Alexandria database"}, "ground_state": {"method": "r²SCAN+rVV10", "program": "dft", "energy_above_hull_meV_per_atom": 24}, "notes_on_the_results": {"notes": ["By their coarse meshes of k-points, the list's energies can be several meV off.", "The crystal's relaxation began in space group C2/m with 11 atoms in the primitive cell, and didn't keep that symmetry.", "The magnetic order is undecided, since the lowest states are too close to rank with confidence. One of them has opposed spins and no net moment, and the values are for another.", "This is the lowest state found from 34 collinear starts. The list's distances and energies, per Pu, are from rougher runs with fewer k-points, on one structure close to the final one. The list leaves out further states, from +15.8 up.", "The states in the list of orders may have different fillings of the f orbitals, and much of their differences in energy may not be a coupling of the spins.", "Parallel spins gain 358 meV per Pu by a distortion that changes the crystal's symmetry, to which an opposed order led. Much of that gain may come from another filling of the f orbitals, and not from the atoms' moves."]}}